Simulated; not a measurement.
{"formula": "CaV2O6", "space_group": "C2/m", "property": "Bader charges", "method": {"name": "r²SCAN, with Bader's analysis of the density", "program": "our DFT code", "known_error": "In our tests on over 100 crystals, our DFT code's and VASP's mean charges of an element differed by 0.01 e in the median, and by about 0.3 e at most, in perchlorates, where our DFT code's match a calculation with all the electrons."}, "notes": ["Sites are numbered by element in the order of the structure's list, and are given only where an element's atoms differ by 0.05 e or more.", "A Bader charge is not an oxidation state: in a salt it's usually smaller, and in an alloy it also counts how the atoms share the space.", "Our own script averages the atoms' charges, and gives any maximum of the density on a bond between two like atoms of a non-metal or metalloid to those atoms.", "The remaining notes are on the crystal's structure and ground state.", "In our tests on thirteen oxides of pentavalent V, the gap in r²SCAN was from 13% narrower than the measured one to 30% wider, and more often wider."], "caution": "The crystal's structure or ground state is in some doubt; see the notes after the results.", "structure": {"cell": {"a": 10.114, "b": 3.636, "c": 7.132, "beta": 103.49}, "sites": [["Ca", "2a", 0, 0, 0], ["V", "4i", 0.2363, 0, 0.6712], ["O", "4i", 0.0903, 0, 0.7284], ["O", "4i", 0.246, 0, 0.3964], ["O", "4i", 0.3601, 0, 0.8739]], "relaxed_in": "r²SCAN", "starting_structure": "a calculated one from the Materials Project"}, "values": {"mean_charges_e": {"Ca": 1.66, "V": 2.31, "O": -1.05}, "charges_of_unlike_sites_e": {"O1": -0.92, "O2": -1.15, "O3": -1.07}, "mean_basin_volumes_Å3": {"Ca": 12.0, "V": 7.2, "O": 16.6}}, "ground_state": {"method": "r²SCAN", "program": "our DFT code", "energy_above_hull_meV_per_atom": 0, "magnetic_order": "none"}, "notes_on_the_results": {"notes": ["The remaining notes are on the crystal's structure and ground state.", "Only estimates put some other structures of this formula higher, so one may still be lower. They rest partly on a stored DFT result in our DFT code's r²SCAN, and partly on a structure that a learned potential relaxed, and DFT didn't."]}, "run_times": {"this_property": ["Our DFT code, r²SCAN single point with Bader charges (9 atoms, 300 k-points): 31 s on 4 vCPUs (Intel Xeon)."]}}